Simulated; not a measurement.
{"series": "Cl in place of the X (X is the site's own atom), at the dangling bond that H115 leaves in a stack of SiO₂ on Si(001) (model 3), and in stacks of the same bonding, by the channel's share of Ge", "what_changes": "the channel's share of Ge", "about": "These values are gathered from the members' own records, and the series may have further members that aren't given here. A pair of members is compared in the methods that have both. The methods disagree on it if two put it in opposite orders, each by more than any stated margin, and it's otherwise too close to tell if one is within that margin. Signs are counted likewise. A percentage is null where the mean size is within the margin. Agreement between methods doesn't show that they're right.", "quantities": [{"quantity": "the energy that passivation takes up, in eV, with atoms exchanged with their elements and the Fermi level at mid-gap in the material that each member names", "methods_and_checks": [{"for": ["0%: a dangling bond on O, backed by one Si, with Si"], "about": "Plane-wave PAW DFT, with waves that fade out about a cutoff of 510 eV and end at 561, the one k-point (¼, ¼, ¼) and 0.01 eV of Gaussian smearing. The meta-GGA r²SCAN and the screened hybrid HSE06 each relaxed all the atoms, at a fixed lattice. The learned potential PET-MAD proposed the forms. Each defect is in its lowest held charge, and a group such as OH is whole unless a note says otherwise. A layer's band edges are calculated apart, in the same functional on a k-mesh, and lined up by the potential at its inner atoms. They are the bulk material's, and lack a thin layer's confinement, though a monolayer's are those of the lone sheet. A crystal's have r²SCAN's shift from spin–orbit coupling, which nothing else has, and a glass's lie in the tails of its bands. Against 10 measured activation energies of H₂'s reaction with dangling bonds and of the H's loss, with zero-point terms, HSE06 was 0.35 eV off on average (16% of their size). That missed our marks, but beat predicting no change between like cases. The others' mean misses were: HISS 0.36 eV (17%), r²SCAN 0.39 eV (18%). At the Si and Ge of a channel, its barriers counted from H₂ in the gas were on average 0.33 eV too low (21%), and its energies to free an H atom 0.48 eV too high (18%). Some of the measured barriers count from H₂ dissolved in the oxide, which could move that first error by 0.1 eV (6%) either way. Those are all in Si, SiGe, SiC or SiO₂, and no other material's, passivant's or step's energy was checked. r²SCAN's anharmonic X–H stretches were on average 2.6% from 12 measured ones, some of them on free surfaces. That failed our check, as it did no better between like cases than predicting no change. Against 10 measured levels of dangling bonds at Si and SiC under SiO₂, HSE06 was 0.58 eV off on average (28% of the gap). That failed our check, as it did no better between like cases than predicting no change. On Si its +1/0 levels were on average 0.31 eV too low (28%), and its 0/−1 levels 0.13 eV too high (12%). On SiC those of a C adatom over a second-layer C, which may not be the measured centre, were 2.01 eV too high (62%). Against 46 measured levels of main-group defects in bulk crystals, placed in the middle of such stacks' channels, HSE06 gave a value for 43, and was 0.13 eV off on average (7% of the gap). That missed our marks, but beat predicting no change between like cases. Against 24 measured levels of transition metals placed likewise, HSE06 was 0.18 eV off on average (13% of the gap). That passed our check. Against 9 measured levels in insulators, which are less surely assigned, HSE06 gave a value for 7, and was 0.54 eV off on average (8% of the insulator's calculated gap), mostly too low. That missed our marks, but beat predicting no change between like cases. Against 36 measured valence offsets at insulators, HSE06 was 0.73 eV off on average (36% of their size), mostly too low. That missed our marks, but beat predicting no change between like cases. HSE06's isotropic hyperfine couplings were a median of 22% from 9 measured ones. That missed our marks, but beat predicting no change between like cases. For SiO₂ on Si(001) (model 3), the HSE06 barrier for holes from Si into amorphous SiO₂, as a mean over its interfaces, is 0.69 eV (15%) under the median of 4 laboratories' measurements. For SiO₂ on Si(001) (model 3), the HSE06 barrier for electrons from the valence edge of Si into amorphous SiO₂, as a mean over its interfaces, is 0.55 eV (13%) under the median of 2 laboratories' measurements. On SiO₂ on Si(001) (model 3): The disorder of so small a cell leaves a built-in field of about 0.5 V/nm in the film, in HSE06, which shifts its levels with depth."}, {"for": ["25%: a dangling bond on O, backed by one Si, with Si₀.₇₅Ge₀.₂₅"], "about": "Plane-wave PAW DFT, with waves that fade out about a cutoff of 510 eV and end at 561, the one k-point (¼, ¼, ¼) and 0.01 eV of Gaussian smearing. The meta-GGA r²SCAN and the screened hybrid HSE06 each relaxed all the atoms, at a fixed lattice. The learned potential PET-MAD proposed the forms. Each defect is in its lowest held charge, and a group such as OH is whole unless a note says otherwise. A layer's band edges are calculated apart, in the same functional on a k-mesh, and lined up by the potential at its inner atoms. They are the bulk material's, and lack a thin layer's confinement, though a monolayer's are those of the lone sheet. A crystal's have r²SCAN's shift from spin–orbit coupling, which nothing else has, and a glass's lie in the tails of its bands. Against 10 measured activation energies of H₂'s reaction with dangling bonds and of the H's loss, with zero-point terms, HSE06 was 0.35 eV off on average (16% of their size). That missed our marks, but beat predicting no change between like cases. The others' mean misses were: HISS 0.36 eV (17%), r²SCAN 0.39 eV (18%). At the Si and Ge of a channel, its barriers counted from H₂ in the gas were on average 0.33 eV too low (21%), and its energies to free an H atom 0.48 eV too high (18%). Some of the measured barriers count from H₂ dissolved in the oxide, which could move that first error by 0.1 eV (6%) either way. Those are all in Si, SiGe, SiC or SiO₂, and no other material's, passivant's or step's energy was checked. r²SCAN's anharmonic X–H stretches were on average 2.6% from 12 measured ones, some of them on free surfaces. That failed our check, as it did no better between like cases than predicting no change. Against 10 measured levels of dangling bonds at Si and SiC under SiO₂, HSE06 was 0.58 eV off on average (28% of the gap). That failed our check, as it did no better between like cases than predicting no change. On Si its +1/0 levels were on average 0.31 eV too low (28%), and its 0/−1 levels 0.13 eV too high (12%). On SiC those of a C adatom over a second-layer C, which may not be the measured centre, were 2.01 eV too high (62%). Against 46 measured levels of main-group defects in bulk crystals, placed in the middle of such stacks' channels, HSE06 gave a value for 43, and was 0.13 eV off on average (7% of the gap). That missed our marks, but beat predicting no change between like cases. Against 24 measured levels of transition metals placed likewise, HSE06 was 0.18 eV off on average (13% of the gap). That passed our check. Against 9 measured levels in insulators, which are less surely assigned, HSE06 gave a value for 7, and was 0.54 eV off on average (8% of the insulator's calculated gap), mostly too low. That missed our marks, but beat predicting no change between like cases. Against 36 measured valence offsets at insulators, HSE06 was 0.73 eV off on average (36% of their size), mostly too low. That missed our marks, but beat predicting no change between like cases. HSE06's isotropic hyperfine couplings were a median of 22% from 9 measured ones. That missed our marks, but beat predicting no change between like cases. On SiO₂ on strained Si₀.₇₅Ge₀.₂₅(001): The disorder of so small a cell leaves a built-in field of about 0.5 V/nm in the film, in HSE06, which shifts its levels with depth. The alloy's order has two planes of pure Si and two of half Ge in turn, which a trend with depth will follow. The three planes beside interface 2 have no Ge."}, {"for": ["50%: a dangling bond on O, backed by one Si, with Si₀.₅Ge₀.₅"], "about": "Plane-wave PAW DFT, with waves that fade out about a cutoff of 510 eV and end at 561, the one k-point (¼, ¼, ¼) and 0.01 eV of Gaussian smearing. The meta-GGA r²SCAN and the screened hybrid HSE06 each relaxed all the atoms, at a fixed lattice. The learned potential PET-MAD proposed the forms. Each defect is in its lowest held charge, and a group such as OH is whole unless a note says otherwise. A layer's band edges are calculated apart, in the same functional on a k-mesh, and lined up by the potential at its inner atoms. They are the bulk material's, and lack a thin layer's confinement, though a monolayer's are those of the lone sheet. A crystal's have r²SCAN's shift from spin–orbit coupling, which nothing else has, and a glass's lie in the tails of its bands. Against 10 measured activation energies of H₂'s reaction with dangling bonds and of the H's loss, with zero-point terms, HSE06 was 0.35 eV off on average (16% of their size). That missed our marks, but beat predicting no change between like cases. The others' mean misses were: HISS 0.36 eV (17%), r²SCAN 0.39 eV (18%). At the Si and Ge of a channel, its barriers counted from H₂ in the gas were on average 0.33 eV too low (21%), and its energies to free an H atom 0.48 eV too high (18%). Some of the measured barriers count from H₂ dissolved in the oxide, which could move that first error by 0.1 eV (6%) either way. Those are all in Si, SiGe, SiC or SiO₂, and no other material's, passivant's or step's energy was checked. r²SCAN's anharmonic X–H stretches were on average 2.6% from 12 measured ones, some of them on free surfaces. That failed our check, as it did no better between like cases than predicting no change. Against 10 measured levels of dangling bonds at Si and SiC under SiO₂, HSE06 was 0.58 eV off on average (28% of the gap). That failed our check, as it did no better between like cases than predicting no change. On Si its +1/0 levels were on average 0.31 eV too low (28%), and its 0/−1 levels 0.13 eV too high (12%). On SiC those of a C adatom over a second-layer C, which may not be the measured centre, were 2.01 eV too high (62%). Against 46 measured levels of main-group defects in bulk crystals, placed in the middle of such stacks' channels, HSE06 gave a value for 43, and was 0.13 eV off on average (7% of the gap). That missed our marks, but beat predicting no change between like cases. Against 24 measured levels of transition metals placed likewise, HSE06 was 0.18 eV off on average (13% of the gap). That passed our check. Against 9 measured levels in insulators, which are less surely assigned, HSE06 gave a value for 7, and was 0.54 eV off on average (8% of the insulator's calculated gap), mostly too low. That missed our marks, but beat predicting no change between like cases. Against 36 measured valence offsets at insulators, HSE06 was 0.73 eV off on average (36% of their size), mostly too low. That missed our marks, but beat predicting no change between like cases. HSE06's isotropic hyperfine couplings were a median of 22% from 9 measured ones. That missed our marks, but beat predicting no change between like cases. For SiO₂ on strained Si₀.₅Ge₀.₅(001), the HSE06 barrier for electrons from Si₀.₅Ge₀.₅ into amorphous SiO₂, as a mean over its interfaces, is 0.70 eV (23%) under one laboratory's measurement. On SiO₂ on strained Si₀.₅Ge₀.₅(001): The disorder of so small a cell leaves a built-in field of about 0.5 V/nm in the film, in HSE06, which shifts its levels with depth."}], "members": [{"member": "0%: a dangling bond on O, backed by one Si, with Si", "note": "At mid-gap HSE06 has the charge −1 when bare, and 0 with the passivant.", "HSE06": -0.51, "HISS": -0.55, "r²SCAN": -0.42}, {"member": "25%: a dangling bond on O, backed by one Si, with Si₀.₇₅Ge₀.₂₅", "note": "At mid-gap HSE06 has the charge −1 when bare, and 0 with the passivant. Bare: In HSE06 charge 0 has a partly filled orbital.", "HSE06": -0.33, "HISS": -0.36, "r²SCAN": -0.24}, {"member": "50%: a dangling bond on O, backed by one Si, with Si₀.₅Ge₀.₅", "note": "At mid-gap HSE06 has the charge −1 when bare, and 0 with the passivant.", "HSE06": -0.16, "HISS": -0.18, "r²SCAN": -0.08}], "agreement": {"margin": 0.05, "all methods": {"on_each_member's_sign": {"agree": 3, "disagree": 0}, "on_each_pair's_order": {"agree": 3, "disagree": 0}}, "HISS against HSE06": {"on_each_member's_sign": {"agree": 3, "disagree": 0}, "on_each_pair's_order": {"agree": 3, "disagree": 0}, "mean_difference": -0.03, "mean_absolute_difference_as_percent_of_the_mean_size": 9.0, "mean_absolute_difference_in_changes_between_members_as_percent_of_their_mean_size": 5.7}, "r²SCAN against HSE06": {"on_each_member's_sign": {"agree": 3, "disagree": 0}, "on_each_pair's_order": {"agree": 3, "disagree": 0}, "mean_difference": 0.0867, "mean_absolute_difference_as_percent_of_the_mean_size": 26.0, "mean_absolute_difference_in_changes_between_members_as_percent_of_their_mean_size": 2.9}}}]}